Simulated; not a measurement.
{"formula": "ZnGa2Se4", "space_group": "I-42m", "property": "lattice thermal conductivity", "of": {"temperature_K": 600}, "method": {"name": "the phonons' Boltzmann equation with three-phonon, four-phonon and isotope scattering, and wave-like tunnelling between branches, on forces from r²SCAN", "program": "The DFT code, phono3py 4.13 and FourPhonon 1.3, with our own scripts for the force constants", "known_error": "In our test of r²SCAN near 300 K on 44 crystals that are bonded in three dimensions, it lay typically 13% above single crystals' measured values and 50% above polycrystals', and one in ten was off by a factor of 2."}, "notes": ["The crystal is taken as perfectly ordered, and any mixing of its elements on one kind of site, as in a solid solution, would usually lower the conductivity, and greatly if their masses differ widely.", "The conductivity is a mean over directions, for the perfect lattice as it is at 0 K, whether or not that survives to this temperature.", "The force constants were fitted to the forces in 148 randomly displaced supercells, with Born charges found by perturbation theory with r²SCAN.", "The strongest bonds set the cubic forces' share, which says little of a loosely held atom.", "The carriers' medians are weighted by the heat that each mode carries, and that of the free path needn't be the product of the other two. These medians follow whichever modes still carry the heat, so more scattering can raise them.", "Branches are counted from the lowest at each wavevector.", "The phonons' mesh has 1,690 wavevectors, and a listed mode's share of the heat is that of all its equivalent wavevectors together. The modes nearest Γ also stand for the longer waves that the mesh misses, so their shares, and those of the lowest frequencies, depend on the mesh.", "Tunnelling between branches is in the conductivity, and is left out of the shares of the heat and of the medians.", "Wavevectors q are in the reciprocal axes of the conventional cell.", "The remaining notes are on the crystal's structure and ground state.", "The gap in r²SCAN is typically 20 to 30% too narrow, by our tests."], "caution": "The crystal's structure or ground state is in some doubt; see the notes after the results.", "structure": {"cell": {"a": 5.463, "c": 11.28}, "sites": [["Zn", "2a", 0, 0, 0], ["Ga", "4d", 0, 0.5, 0.25], ["Se", "8i", 0.2346, 0.2346, 0.3802]], "relaxed_in": "r²SCAN", "starting_structure": "a calculated one from the Alexandria database"}, "values": {"conductivity_W_per_m_K": 4.4, "conductivity_by_axis_W_per_m_K": {"a": 4.6, "b": 4.6, "c": 4.0}, "isotopically_pure_conductivity_W_per_m_K": 4.5, "conductivity_in_100_nm_grains_W_per_m_K": 2.9, "conductivity_by_axis_within_one_100_nm_grain_W_per_m_K": {"a": 3.1, "b": 3.1, "c": 2.3}, "frequency_below_which_heat_is_carried_in_100_nm_grains_cm-1": {"50%": 52, "90%": 97}, "percent_of_heat_by_the_lowest_three_branches_in_100_nm_grains": 75, "lattice_thermal_diffusivity_mm2_per_s": 2.6, "isochoric_heat_capacity_MJ_per_m3_K": 1.7, "heat_carriers": {"median_free_path_nm": 43, "median_speed_km_per_s": 2.1, "median_lifetime_ps": 20, "percent_of_heat_capacity_that_carries_half_the_heat": 1.4}, "frequency_below_which_heat_is_carried_cm-1": {"50%": 42, "90%": 87}, "percent_of_heat_by_frequency_cm-1": {"0 to 20": 15, "20 to 40": 29, "40 to 60": 31, "60 to 80": 12, "80 to 100": 7, "100 to 120": 2, "over 120": 4}, "percent_of_heat_by_branch": {"1": 32, "2": 26, "3": 25, "4": 3, "5": 3, "6": 4, "7 to 21": 8}, "modes_that_carry_the_most_heat": [{"branch": 3, "at": "q = (1/13, 0, 0)", "equivalent_wavevectors": 4, "frequency_cm-1": 17, "speed_km_per_s": 3.7, "lifetime_ps": 110, "percent_of_heat": 3.4}, {"branch": 3, "at": "q = (0, 0, 1/5)", "equivalent_wavevectors": 2, "frequency_cm-1": 22, "speed_km_per_s": 3.6, "lifetime_ps": 130, "percent_of_heat": 2.5}, {"branch": 3, "at": "q = (1/13, 0, 1/5)", "equivalent_wavevectors": 8, "frequency_cm-1": 30, "speed_km_per_s": 3.8, "lifetime_ps": 39, "percent_of_heat": 2.5}, {"branch": 1, "at": "q = (1/13, 0, 1/5)", "equivalent_wavevectors": 8, "frequency_cm-1": 15, "speed_km_per_s": 1.9, "lifetime_ps": 130, "percent_of_heat": 2.2}, {"branch": 1, "at": "q = (1/13, 0, 0)", "equivalent_wavevectors": 4, "frequency_cm-1": 12, "speed_km_per_s": 2.5, "lifetime_ps": 120, "percent_of_heat": 1.7}, {"branch": 2, "at": "q = (1/13, 0, 0)", "equivalent_wavevectors": 4, "frequency_cm-1": 14, "speed_km_per_s": 2.9, "lifetime_ps": 96, "percent_of_heat": 1.7}, {"branch": 1, "at": "q = (2/13, 1/13, 0)", "equivalent_wavevectors": 8, "frequency_cm-1": 21, "speed_km_per_s": 2.9, "lifetime_ps": 55, "percent_of_heat": 1.5}, {"branch": 3, "at": "q = (1/13, 1/13, 0)", "equivalent_wavevectors": 4, "frequency_cm-1": 29, "speed_km_per_s": 4.2, "lifetime_ps": 42, "percent_of_heat": 1.5}], "heat_capacity_weighted_anharmonic_linewidth_percent_of_frequency": 1.8, "cubic_forces_at_classical_thermal_displacements_percent_of_harmonic": 25, "four_phonon_percent_of_heat_carrying_phonons_scattering": 14, "tunnelling_percent_of_conductivity": 3}, "ground_state": {"method": "r²SCAN", "program": "dft", "energy_above_hull_meV_per_atom": 8, "magnetic_order": "none"}, "notes_on_the_results": {"notes": ["The conductivity would be 17% higher without four-phonon scattering, and 1% lower in the relaxation-time approximation.", "Our own correction for the longest sound waves, which phono3py's mesh samples poorly, gives 9% of the conductivity.", "The grains' walls are taken to scatter every phonon. The conductivity in grains includes 0.13 W/(m K) of tunnelling, which was calculated again with the walls' scattering added to the modes' widths. The values by axis within one grain include tunnelling.", "By the fitted force constants, the lowest optical mode at Γ is 82 cm⁻¹, moving the atoms mostly perpendicular to c, with 52% of its kinetic energy on Se, 24% on Ga and 23% on Zn; and the lowest mode of the waves that double the cell, at q = (1/2, 1/2, 0), is 50 cm⁻¹, with 54% of its kinetic energy on Se, 26% on Zn and 21% on Ga. A mode can be low because its atoms are heavy, so these shares needn't show which atom is held most loosely.", "A separate calculation of its harmonic spectrum, by frozen waves, found no imaginary mode at its own wavevectors.", "The remaining notes are on the crystal's structure and ground state.", "The crystal lies 8 meV per atom above another structure of this formula, one from the Materials Project in space group I-4."]}, "run_times": {"this_property": ["Drawing of randomly displaced supercells: 2 s on 4 vCPUs (AMD EPYC).", "r²SCAN single point, 36 runs: from 9 s (28 atoms, 18 k-points) to 23 s (35 atoms, 12 k-points) on 16 vCPUs, summing to 7.5 min.", "r²SCAN single point, 116 runs: from 15 s (21 atoms, 9 k-points) to 45 s (35 atoms, 9 k-points) on 4 vCPUs, summing to 57 min.", "r²SCAN DFPT permittivity and Born charges with their ground state (7 atoms, 5×5×5 k-mesh, 7×7×7 k-mesh for the density and further k-points of its own for the field's response): 22 s on 16 vCPUs (AMD EPYC).", "phono3py and FourPhonon, phonon Boltzmann transport with three-phonon scattering and randomly sampled four-phonon processes, after a fit of force constants to given forces (7 atoms, 1,690 three-phonon q-points): 5.7 min on 16 vCPUs (AMD EPYC).", "Together these used 7.4 vCPU-hours."]}}